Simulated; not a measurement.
{"formula": "K2DyNpO6", "space_group": "Fm-3m", "property": "relaxed structure and formation energy", "method": {"name": "r²SCAN", "program": "Our DFT code, and our DFT code for spin–orbit coupling", "known_error": "On compounds of Pa to Cm in our tests, with or without rVV10, it missed over 50 measured formation enthalpies by 0.07 to 0.08 eV per atom and 147 volumes by 2.2% on average."}, "notes": ["A learned potential took the relaxation's first steps, and DFT finished it. No distortion of lower symmetry was looked for, except any that an order of spins or orbitals brings, so the crystal may be unstable against one.", "The values with spin–orbit coupling rest on a further run, with no atom moved. All the others leave it out. With Pa to Cm we haven't tested the coupling's effect on the formation energy against measurement, and it can differ much between functionals and between programs.", "The hull is built from a list of measured and predicted phases of these elements, in the same method. Most of those were relaxed by a learned potential and then loosely by DFT, which in a few left the potential's cell as it was.", "Our list of phases has no other structure of this formula, so none was compared.", "Dy is calculated as trivalent, with its 4f electrons held in the core, so their moment and levels are left out. Its PAW file is pslibrary's, regenerated with an added f projector that was set by agreement with VASP.", "Neptunium has no stable isotope, so this crystal is radioactive.", "Where empty 5f levels set the gap, that in r²SCAN can be far narrower than a hybrid functional's, and we haven't tested it against measurement.", "With spin–orbit coupling a gap in r²SCAN is usually too narrow, so it needn't be nearer the real one than the gap without."], "structure": {"cell": {"a": 8.518}, "sites": [["K", "8c", 0.25, 0.25, 0.25], ["Dy", "4a", 0, 0, 0], ["Np", "4b", 0.5, 0.5, 0.5], ["O", "24e", 0.2635, 0, 0]], "relaxed_in": "r²SCAN", "before_relaxation": {"source": "a calculated one from the Alexandria database", "space_group": "Fm-3m", "cell": {"a": 8.6}, "sites": [["K", "8c", 0.25, 0.25, 0.25], ["Dy", "4a", 0, 0, 0], ["Np", "4b", 0.5, 0.5, 0.5], ["O", "24e", 0.2636, 0, 0]]}}, "values": {"formation_energy_eV_per_atom": -2.877, "energy_above_hull_meV_per_atom": 12, "band_gap_eV": 1.41, "gap_is_direct": true, "least_direct_gap_eV": 1.41, "density_g_per_cm3": 6.17, "volume_Å3_per_atom": 15.45, "magnetic_order_without_4f_moments": "none", "formation_energy_with_spin_orbit_eV_per_atom": -2.921, "band_gap_with_spin_orbit_eV": 1.09, "least_direct_gap_with_spin_orbit_eV": 1.11, "dimensions_of_bonding": 3, "is_polar": false, "nearest_neighbours_Å": {"Np–O": 2.01, "Dy–O": 2.24, "K–O": 3.01}, "neighbours": {"K": "12 O at 3.01 Å [KO₁₂ cuboctahedron]", "Dy": "6 O at 2.24 Å [DyO₆ octahedron]", "Np": "6 O at 2.01 Å [NpO₆ octahedron]", "O": "1 Np at 2.01 Å, 1 Dy at 2.24 Å and 4 K at 3.01 Å"}, "shortest_distances_of_other_pairs_Å": {"K–Dy": 3.69, "K–Np": 3.69}, "lowest_mixture_of_other_formulas": [{"formula": "K2NpO4", "space_group": "I4/mmm", "share_of_atoms": 0.583, "formation_energy_eV_per_atom": -2.722, "structure_is_from": "the Materials Project"}, {"formula": "Dy6NpO12", "space_group": "R-3", "share_of_atoms": 0.317, "formation_energy_eV_per_atom": -3.812, "structure_is_from": "Alexandria"}, {"formula": "KO2", "space_group": "P2_1/c", "share_of_atoms": 0.1, "formation_energy_eV_per_atom": -0.941, "structure_is_from": "the Materials Project"}], "energy_above_that_mixture_meV_per_atom": 12}, "notes_on_the_results": {"notes": ["Through its 6 O, Dy shares corners with 6 Np. Through its 6 O, Np shares corners with 6 Dy. That count leaves out K.", "The formation energy is relative to bcc K, hcp Dy (with weak ferromagnetic 5d moments in r²SCAN; another order or stacking of that metal may lie slightly lower), α-Np and O₂ molecules.", "Formation energies here have false steps from one lanthanide to the next. In our tests against measurement, and relative to La₂O₃, the sesquioxides in plain r²SCAN are bound too weakly by 0.4 eV for each Pr, 0.25 for Nd and 0.1 for Sm, and too strongly for Tb to Tm. The steps are smaller in alloys. The energy above the hull mostly cancels these steps. These calculations overstate the lanthanides' contraction. In our r²SCAN tests against measured cells, insulators' volumes were typically 2% too large with Pr or Nd and 1 to 2% too small with Dy to Tm, against 0.5% too large with Y, La or Lu.", "No moments survive from a start with parallel spins.", "The band gap is direct, at a point near k = (0.57, 0.48, 0). The conduction bands are as low at Γ, to within 0.01 eV. Here k is in the reciprocal axes of the conventional cell.", "The earlier builds can't add it with PAW files that hold 4f electrons in the core. The two runs' gaps are 1.11 eV with the coupling and 1.43 eV without it, and the gap that is given adds that change to the ground state's own."]}, "run_times": {"relaxation_and_ground_state": ["The learned potential PET-OMat, first guess at the structure, which DFT may not use (10 atoms): 8 s on 4 vCPUs (AMD EPYC).", "Our DFT code, r²SCAN single point, 3 runs (10 atoms): from 8 s (6×6×6 k-mesh) to 36 s (4×4×4 k-mesh, spin-polarised) on 4 vCPUs (Intel Xeon), summing to 60 s.", "Our DFT code, r²SCAN relaxation (10 atoms, 4×4×4 k-mesh, 4 steps): 15 s on 4 vCPUs (Intel Xeon).", "Our DFT code, r²SCAN single point with band energies, 2 runs (10 atoms, 4×4×4 k-mesh): 7 s (bands at 33 k-points) and 7 s (bands at 10 k-points) on 4 vCPUs (Intel Xeon).", "Our DFT code, r²SCAN single point with band energies (10 atoms, 4×4×4 k-mesh, bands at 8 k-points): 14 s on 4 vCPUs (Intel Xeon).", "Our DFT code, r²SCAN+SOC single point with band energies (10 atoms, 4×4×4 k-mesh, bands at 8 k-points, with a search for the band edges over many further k-points): 28 s on 4 vCPUs (Intel Xeon).", "Together these used 9.3 vCPU-minutes."]}}